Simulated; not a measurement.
{"formula": "CuGaTeS", "space_group": "Cc", "property": "self-trapping of a carrier as a small polaron", "of": {"carrier": "hole"}, "method": {"name": "r²SCAN supercell at one k-point, searched from several distortions in PBEsol, with the carrier's self-interaction avoided by taking its energy from an orbital of the distorted, neutral cell and its forces from a run with a twentieth of it", "program": "VASP 6.6.1, with our DFT code for the permittivities", "known_error": "In 34 cases in oxides and halides, of which only three were free holes, it agreed with measurement on whether a carrier traps itself."}, "notes": ["A starting distortion around a single atom was calculated for Cu, Te and S, and for no other element.", "The values leave out spin–orbit coupling.", "The remaining notes are on the crystal's structure and ground state.", "r²SCAN puts Cu's and Ag's filled d levels too high, so such a compound's gap is typically 0.6 to 1.1 eV too narrow, and can close."], "structure": {"cell": {"a": 8.021, "b": 8.025, "c": 6.854, "beta": 124.91}, "sites": [["Cu", "4a", 0, 0.1517, 0], ["Ga", "4a", 0.0433, 0.3916, 0.4996], ["Te", "4a", 0.1456, 0.1189, 0.7502], ["S", "4a", 0.1524, 0.3752, 0.2495]], "relaxed_in": "r²SCAN", "starting_structure": "a calculated one from the Open Quantum Materials Database"}, "values": {"trapping_energy_eV": 0.0}, "ground_state": {"method": "r²SCAN", "program": "our DFT code", "energy_above_hull_meV_per_atom": 40, "magnetic_order": "none"}, "notes_on_the_results": {"notes": ["The supercell has 48 atoms, and its images lie 10.6 Å apart. In that cell, at one mean-value k-point, away from Γ, VASP relaxed seven starting distortions with PBEsol, in which none bound the hole, and then the likeliest of them with r²SCAN. In r²SCAN, at that k-point, the undistorted cell's highest filled orbital is 55% on Cu, 20% on Te and 20% on S, counting only what lies within spheres about the atoms.", "No self-trapped hole was found. From the likeliest starting structure it spread too far to count as localised in both functionals, even when the forces that it exerts on the atoms were artificially increased. So the trapping energy is given as 0. A large polaron, wider than the cell, isn't ruled out."]}, "run_times": {"this_property": ["Our DFT code, r²SCAN single point (8 atoms, 60 k-points): 13 s on 4 vCPUs (AMD EPYC).", "Our DFT code, r²SCAN DFPT Γ-point phonons, permittivity and Born charges with their ground state (8 atoms, 128 k-points, further k-points of its own for the field's response): 3.0 min on 16 vCPUs (AMD EPYC)."]}}